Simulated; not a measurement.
{"material": "amorphous SiO₂/largely crystalline HfO₂ with an oxide layer of La, at 10.9×10¹⁴ cations/cm²", "family": "thinner and thicker dipole layers between amorphous silica and largely crystalline hafnia", "design": {"dopant": "La", "codopant": null, "share": 50, "cations": 12}, "added_cations_1e14_per_cm2": {"La": 10.88}, "method": "Learned potentials made this structure. NEP89 quenched the two films, and PET-MAD relaxed them, and then, with every mass set to 25 u, melted the middle of the stack at 5000 K, held it at 3200 K for 4.5 ps, cooled it to 1400 K in 9 ps and then to 100 K, and relaxed it. r²SCAN at 500 eV (PAW, Γ point, dipole correction) then relaxed it for up to 12 steps, towards 0.12 eV/Å. Atoms tagged 0 stayed where the potentials put them, and those tagged 2 moved as one body. The undoped stacks' and crystalline oxides' values were calculated beforehand in the DFT code, with the same PAW files. A threshold shift is the vacuum step of a blank, which is the same stack with a layer of HfO₂, less this stack's. The blank's layer has as many cations as this one. What HSE06 adds to the blank is taken from a blank with eight. No cell was tested for whether bonds still join the silica to the hafnia.", "check_against_measurements": "At this dose the method failed its check. With La, Al and Y, mean shifts from the blank were 0.37 V off, where predicting no shift gives 0.29, though the three came out in the measured order. From the stack with no layer, which wasn't the check's zero, they were 0.20 V off. The measured values were interpolated or scaled from other doses, and the other elements and quantities are unchecked at this one. Measured with La alone, in other stacks: −55 mV for each 10¹⁴/cm² (Suarez-Segovia et al., IEEE Electron Device Letters), and −0.35 V from a cap of unknown dose (Sato et al., VLSI Symposium 2008).", "limits": "There is no silicon channel, gate metal or fixed charge, and the layer was put at the interface by hand. The potentials have no explicit long-range electrostatics. PET-MAD's energies favour large dipoles more than r²SCAN's do, so it probably exaggerates differences between layers. The slab's free faces can set its gap. The melt's height is fixed by an assumed volume for each oxide, which the added thickness mostly repeats.", "note": "This is one small glass. Its step scatters from glass to glass by 0.6 to 1.2 V, depending on the layer, so only the mean of many is a prediction. A state's shares are as the DFT code divides it among the atoms, and another division would give other shares.", "zero_of_the_shifts": "The blank only adds HfO₂ to HfO₂, which should shift nothing, yet its vacuum step lies 0.41 ± 0.05 V from that of the stack with no layer, for an unknown cause. So the zero of these shifts is unsure by about that much, and those from the blank were mostly more negative than the measured ones.", "threshold_shift_of_all_cells_V": {"mean": -0.911, "standard_error": 0.063, "cells": 128, "mean_from_the_stack_with_no_layer": -0.501}, "r2SCAN": {"vacuum_step_hafnia_less_silica_eV": -1.299, "slab_gap_eV": 4.07, "highest_filled_state_shares": {"Si": 0.03, "O": 0.92, "Hf": 0.0, "La": 0.04}, "lowest_empty_state_shares": {"Si": 0.01, "O": 0.44, "Hf": 0.44, "La": 0.11}, "threshold_shift_V": 0.036, "largest_force_left_eV_per_angstrom": 0.109, "dopants": {"La": {"effective_coordination_number": 5.2, "oxygen_bond_angstrom": 2.403, "share_of_its_oxygens_on_Si": 0.53, "share_of_its_oxygens_on_Hf": 0.51}}, "Si_O_Si_bridges": 38, "oxygens_on_one_Si": 20, "O_O_bonds": 0}, "structure_from_the_learned_potentials": {"cell_angstrom": [10.5, 10.5, 31.0], "elements": "Si Si O O Si O Si O Si Si O O O O O O Si O O Si O O Si O O O O O Si O O O O Si O O Si Si O O Si O Si Si O O Si Si O O O O O O Si O O O O O O O Si O O Si O Si Si O O Si O O O Hf Hf O Hf Hf O Hf Hf O O O O O O Hf O O O O O O O O O Hf Hf O O O Hf Hf O O O Hf O O O O Hf O Hf O O Hf Hf O Hf Hf Hf Hf O O O O O Hf O Hf O O O O O Hf O O O Hf La O La La O O O O O O La La O O O O O La La O O La La La O O O La O La", "tags": "101011110001111000100001101100000001100111100011101010011100011000010001112212221112122122111221222121121112122221211122121121211122221121211122111111111111111111111111111111", "positions_angstrom": [[0.465, 3.537, 11.957], [3.743, 7.962, 6.262], [6.981, 8.362, 12.515], [6.683, 7.696, 8.157], [6.545, 6.769, 12.223], [1.278, 7.867, 9.567], [6.01, 9.678, 12.235], [2.712, 5.65, 9.378], [7.82, 4.75, 7.315], [2.595, 2.684, 7.591], [5.491, 1.182, 6.428], [5.388, 5.922, 17.658], [0.512, 6.801, 16.568], [4.422, 2.914, 12.826], [6.035, 10.135, 10.66], [7.615, 5.301, 8.833], [2.109, 6.927, 8.571], [10.08, 1.79, 8.427], [6.238, 6.696, 10.616], [6.416, 6.373, 9.041], [4.412, 10.348, 8.39], [3.906, 3.559, 7.91], [4.159, 0.345, 6.854], [6.521, 0.338, 13.254], [2.526, 9.359, 14.774], [9.396, 4.462, 7.151], [9.962, 4.576, 16.838], [4.059, 1.248, 10.736], [6.806, 7.455, 6.545], [1.114, 6.364, 7.439], [6.284, 1.548, 8.924], [2.072, 2.208, 9.027], [2.573, 7.153, 5.409], [4.028, 4.717, 9.031], [5.128, 5.672, 8.378], [0.959, 5.047, 11.99], [10.117, 7.856, 9.649], [6.64, 1.864, 7.359], [7.368, 5.939, 6.289], [9.596, 8.447, 14.602], [5.7, 7.111, 16.618], [7.724, 5.836, 12.791], [10.358, 10.327, 11.565], [9.496, 8.738, 6.617], [3.752, 9.564, 5.962], [1.523, 3.654, 6.918], [3.389, 1.924, 12.075], [0.609, 1.934, 9.624], [4.463, 4.166, 10.449], [0.493, 5.216, 5.222], [4.536, 9.219, 12.674], [6.892, 3.44, 7.082], [10.382, 3.086, 10.494], [9.544, 8.254, 8.178], [1.056, 6.641, 5.847], [9.614, 6.576, 10.409], [9.84, 8.999, 10.81], [0.791, 0.608, 10.502], [3.296, 7.754, 7.826], [2.926, 1.389, 6.7], [8.011, 1.134, 6.962], [0.888, 9.864, 12.75], [0.526, 5.354, 15.755], [10.473, 7.84, 5.665], [5.292, 7.533, 5.929], [9.605, 1.288, 6.933], [10.063, 10.273, 6.552], [5.142, 0.581, 9.673], [0.107, 3.94, 6.214], [7.954, 8.522, 6.075], [10.096, 2.412, 5.825], [1.746, 0.063, 13.971], [9.163, 0.791, 19.509], [8.741, 9.289, 21.262], [2.002, 4.042, 23.961], [8.721, 0.541, 25.343], [2.175, 2.092, 20.09], [4.72, 7.547, 23.768], [3.474, 0.543, 25.353], [6.135, 2.293, 24.243], [8.485, 5.868, 21.529], [1.818, 9.01, 20.381], [5.868, 2.228, 18.264], [9.972, 4.045, 23.757], [3.602, 1.924, 21.581], [9.971, 0.544, 23.761], [4.77, 2.296, 25.719], [3.757, 9.618, 20.736], [4.72, 0.547, 23.765], [0.888, 5.793, 24.243], [10.311, 4.656, 19.888], [0.339, 7.446, 20.054], [8.615, 2.396, 21.576], [9.969, 7.544, 23.758], [2.001, 7.545, 23.963], [7.658, 3.016, 17.968], [10.019, 2.296, 25.717], [7.579, 9.294, 25.767], [7.578, 5.789, 25.772], [3.746, 7.924, 13.945], [6.135, 9.293, 24.245], [5.478, 3.694, 19.763], [2.896, 4.122, 20.587], [2.328, 2.294, 25.778], [9.622, 7.575, 21.728], [9.777, 0.758, 21.41], [8.56, 6.977, 18.57], [2.329, 9.294, 25.777], [2.924, 7.237, 21.015], [3.473, 7.543, 25.355], [7.25, 0.543, 23.951], [4.72, 4.051, 23.767], [2.0, 0.543, 23.965], [3.712, 1.66, 18.792], [0.888, 2.293, 24.246], [5.925, 9.317, 22.189], [10.26, 6.018, 18.351], [5.449, 5.734, 21.848], [10.02, 9.29, 25.717], [8.724, 7.54, 25.344], [9.595, 4.059, 21.711], [7.577, 2.291, 25.766], [5.119, 0.571, 21.522], [4.83, 7.724, 21.551], [0.887, 9.292, 24.246], [1.741, 5.708, 20.563], [7.251, 4.043, 23.953], [2.089, 9.168, 18.392], [5.108, 6.518, 12.992], [0.703, 9.087, 22.128], [7.247, 7.541, 23.959], [3.473, 4.043, 25.354], [10.019, 5.791, 25.714], [8.723, 4.041, 25.342], [5.906, 7.762, 19.932], [8.996, 10.076, 16.968], [4.77, 5.794, 25.729], [1.11, 0.413, 20.339], [2.327, 5.794, 25.774], [4.683, 3.74, 21.61], [6.024, 0.534, 19.687], [0.57, 5.771, 22.191], [4.772, 9.296, 25.723], [6.133, 5.791, 24.25], [10.283, 7.017, 12.64], [2.991, 0.9, 13.298], [0.58, 9.153, 16.385], [5.201, 1.819, 14.856], [5.775, 0.677, 16.886], [6.233, 8.522, 17.273], [1.961, 4.666, 15.669], [6.008, 2.317, 22.156], [0.858, 0.724, 15.119], [1.282, 2.807, 18.464], [3.292, 5.051, 12.177], [7.966, 4.844, 14.99], [1.988, 2.77, 11.902], [0.656, 2.471, 21.87], [1.829, 5.863, 18.605], [9.8, 3.171, 12.982], [5.01, 3.211, 16.682], [9.714, 2.06, 17.701], [7.828, 9.389, 19.008], [7.113, 2.899, 14.237], [6.883, 6.822, 15.529], [7.708, 9.206, 15.151], [4.348, 9.782, 18.196], [7.822, 2.376, 12.133], [10.134, 5.513, 14.443], [4.319, 7.51, 15.829], [2.277, 6.983, 13.182], [3.189, 4.256, 17.581], [9.089, 0.598, 12.103], [6.832, 5.65, 19.556]]}, "structure_after_r2SCAN": {"cell_angstrom": [10.5, 10.5, 31.0], "elements": "Si Si O O Si O Si O Si Si O O O O O O Si O O Si O O Si O O O O O Si O O O O Si O O Si Si O O Si O Si Si O O Si Si O O O O O O Si O O O O O O O Si O O Si O Si Si O O Si O O O Hf Hf O Hf Hf O Hf Hf O O O O O O Hf O O O O O O O O O Hf Hf O O O Hf Hf O O O Hf O O O O Hf O Hf O O Hf Hf O Hf Hf Hf Hf O O O O O Hf O Hf O O O O O Hf O O O Hf La O La La O O O O O O La La O O O O O La La O O La La La O O O La O La", "tags": "101011110001111000100001101100000001100111100011101010011100011000010001112212221112122122111221222121121112122221211122121121211122221121211122111111111111111111111111111111", "positions_angstrom": [[0.608, 3.498, 11.952], [3.743, 7.962, 6.262], [7.156, 8.289, 12.433], [6.683, 7.696, 8.157], [6.71, 6.685, 12.202], [1.294, 7.89, 9.554], [6.184, 9.594, 12.122], [2.708, 5.64, 9.341], [7.82, 4.75, 7.315], [2.595, 2.684, 7.591], [5.491, 1.182, 6.428], [5.955, 5.722, 17.357], [1.2, 6.538, 16.312], [4.56, 2.861, 12.736], [6.124, 10.03, 10.545], [7.615, 5.301, 8.833], [2.109, 6.927, 8.571], [10.08, 1.79, 8.427], [6.27, 6.662, 10.62], [6.416, 6.373, 9.041], [4.412, 10.348, 8.39], [3.906, 3.559, 7.91], [4.159, 0.345, 6.854], [6.742, 0.289, 13.056], [2.784, 9.358, 14.765], [9.396, 4.462, 7.151], [10.661, 4.302, 16.601], [4.129, 1.169, 10.718], [6.806, 7.455, 6.545], [1.114, 6.364, 7.439], [6.284, 1.548, 8.924], [2.072, 2.208, 9.027], [2.573, 7.153, 5.409], [4.028, 4.717, 9.031], [5.128, 5.672, 8.378], [1.14, 4.99, 11.871], [10.136, 7.85, 9.636], [6.64, 1.864, 7.359], [7.368, 5.939, 6.289], [9.94, 8.337, 14.493], [6.188, 7.001, 16.41], [7.893, 5.714, 12.672], [10.516, 10.27, 11.576], [9.496, 8.738, 6.617], [3.752, 9.564, 5.962], [1.523, 3.654, 6.918], [3.495, 1.88, 12.038], [0.631, 1.872, 9.614], [4.461, 4.154, 10.441], [0.493, 5.216, 5.222], [4.716, 9.189, 12.642], [6.892, 3.44, 7.082], [10.419, 2.996, 10.541], [9.544, 8.254, 8.178], [1.056, 6.641, 5.847], [9.648, 6.54, 10.34], [9.916, 8.947, 10.864], [0.85, 0.509, 10.409], [3.296, 7.754, 7.826], [2.926, 1.389, 6.7], [8.011, 1.134, 6.962], [1.119, 9.869, 12.719], [1.034, 5.149, 15.43], [10.473, 7.84, 5.665], [5.292, 7.533, 5.929], [9.605, 1.288, 6.933], [10.063, 10.273, 6.552], [5.194, 0.527, 9.651], [0.107, 3.94, 6.214], [7.954, 8.522, 6.075], [10.096, 2.412, 5.825], [1.952, 0.038, 13.969], [9.916, 0.534, 19.216], [9.468, 9.027, 21.014], [2.708, 3.743, 23.661], [9.427, 0.242, 25.043], [2.828, 1.85, 19.801], [5.426, 7.248, 23.468], [4.181, 0.244, 25.052], [6.842, 1.994, 23.942], [9.189, 5.581, 21.211], [2.516, 8.72, 20.106], [6.506, 2.0, 17.905], [10.678, 3.746, 23.457], [4.306, 1.624, 21.228], [10.677, 0.245, 23.461], [5.477, 1.997, 25.419], [4.469, 9.31, 20.376], [5.426, 0.248, 23.465], [1.594, 5.494, 23.943], [11.042, 4.366, 19.603], [1.038, 7.142, 19.777], [9.324, 2.109, 21.306], [10.676, 7.245, 23.458], [2.707, 7.246, 23.662], [8.253, 2.822, 17.45], [10.725, 1.997, 25.417], [8.285, 8.995, 25.466], [8.284, 5.49, 25.472], [3.984, 7.889, 13.924], [6.842, 8.994, 23.945], [6.23, 3.39, 19.471], [3.611, 3.841, 20.283], [3.034, 1.994, 25.478], [10.326, 7.282, 21.441], [10.49, 0.476, 21.101], [9.27, 6.731, 18.24], [3.035, 8.995, 25.477], [3.634, 6.945, 20.735], [4.179, 7.244, 25.054], [7.956, 0.244, 23.651], [5.427, 3.752, 23.467], [2.706, 0.244, 23.664], [4.34, 1.421, 18.436], [1.594, 1.994, 23.946], [6.617, 9.036, 21.886], [10.962, 5.747, 18.102], [6.142, 5.426, 21.556], [10.726, 8.99, 25.417], [9.43, 7.24, 25.044], [10.299, 3.771, 21.418], [8.283, 1.992, 25.466], [5.802, 0.273, 21.19], [5.535, 7.423, 21.261], [1.593, 8.993, 23.946], [2.459, 5.425, 20.284], [7.957, 3.744, 23.652], [2.606, 8.924, 18.126], [5.288, 6.475, 13.021], [1.422, 8.76, 21.851], [7.953, 7.242, 23.659], [4.179, 3.744, 25.053], [10.725, 5.491, 25.414], [9.43, 3.741, 25.042], [6.686, 7.431, 19.715], [9.391, 9.92, 16.77], [5.476, 5.495, 25.429], [1.858, 0.141, 20.148], [3.033, 5.495, 25.473], [5.403, 3.44, 21.293], [6.667, 0.313, 19.335], [1.273, 5.484, 21.902], [5.478, 8.997, 25.423], [6.839, 5.492, 23.95], [10.455, 6.949, 12.545], [3.181, 0.885, 13.306], [0.894, 8.857, 16.262], [5.485, 1.669, 14.593], [6.319, 0.474, 16.463], [6.791, 8.348, 17.137], [2.453, 4.456, 15.106], [6.7, 2.002, 21.855], [1.071, 0.692, 15.135], [1.936, 2.495, 18.134], [3.447, 4.97, 12.314], [8.302, 4.652, 14.901], [2.065, 2.66, 11.904], [1.369, 2.23, 21.568], [2.546, 5.612, 18.331], [9.956, 3.197, 13.016], [5.562, 3.048, 16.439], [10.357, 1.791, 17.272], [8.414, 9.157, 18.828], [7.272, 2.91, 13.938], [7.279, 6.752, 15.237], [8.03, 9.203, 14.998], [4.819, 9.624, 17.783], [8.056, 2.38, 11.929], [10.436, 5.434, 14.317], [4.774, 7.596, 15.781], [2.468, 6.964, 13.236], [3.649, 3.975, 17.175], [9.301, 0.577, 12.169], [7.509, 5.384, 19.227]]}, "run_times": ["melt and quench of 2 cells with the learned potential PET-MAD, 64 runs (174 atoms): 2,395 to 6,739 s each on 4 vCPUs (AMD EPYC, Intel Xeon).", "r²SCAN relaxation, 128 runs (174 atoms): 139 to 1,175 s each on 16 vCPUs (AMD EPYC, Intel Xeon).", "HSE06 single point, 4 runs (174 atoms): 492 to 1,382 s each on 16 vCPUs (AMD EPYC, Intel Xeon)."]}